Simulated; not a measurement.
{"formula": "Cd5Se4S", "space_group": "P3m1", "property": "point defect", "of": {"defect": "Se vacancy", "site": ["Se", "1b", "1/3", "2/3", 0.8225]}, "method": {"name": "HSE06 supercell at one k-point, with the atoms held where r²SCAN+rVV10 left them after a search in PBEsol, and corrected for its size", "program": "VASP 6.6.1, with our DFT code for the band gap and the permittivities, our DFT code for the step to the valence-band top, and pydefect 0.10.1 for the correction", "known_error": "Seven anion vacancies' levels were 0.5 eV from measured ones on average. Any check of this hybrid's levels against measurement, here or in the notes, used r²SCAN's step from the supercell's highest filled level to the valence-band top. None was repeated with the hybrid's own step, which is used here. That step is calculated in our DFT code, and is taken to be the same in VASP. At its one k-point the perfect supercell has relaxed to a structure that differs by 0.06 Å (root mean square) from the crystal's own cell. The band edges are that cell's, and the supercell's may differ, so the levels' places in the gap are less sure."}, "notes": ["Only the nearest neighbours are listed, so longer bonds may be left out."], "caution": "Some of these results are doubtful; see the notes after them.", "structure": {"cell": {"a": 4.281, "c": 34.916}, "sites": [["Cd", "1a", 0, 0, 0], ["Cd", "1a", 0, 0, 0.1952], ["Cd", "1a", 0, 0, 0.3902], ["Cd", "1a", 0, 0, 0.5934], ["Cd", "1a", 0, 0, 0.7966], ["Cd", "1b", "1/3", "2/3", 0.0934], ["Cd", "1b", "1/3", "2/3", 0.2885], ["Cd", "1b", "1/3", "2/3", 0.4918], ["Cd", "1b", "1/3", "2/3", 0.695], ["Cd", "1b", "1/3", "2/3", 0.8983], ["Se", "1a", 0, 0, 0.1193], ["Se", "1a", 0, 0, 0.3145], ["Se", "1a", 0, 0, 0.5177], ["Se", "1a", 0, 0, 0.7209], ["Se", "1a", 0, 0, 0.9241], ["Se", "1b", "1/3", "2/3", 0.4161], ["Se", "1b", "1/3", "2/3", 0.6193], ["Se", "1b", "1/3", "2/3", 0.8225], ["S", "1b", "1/3", "2/3", 0.0207], ["S", "1b", "1/3", "2/3", 0.2159]], "relaxed_in": "r²SCAN+rVV10", "starting_structure": "a calculated one from the Alexandria database"}, "values": {"host_band_gap_eV": 1.57, "stable_charges": [2, 0], "further_charges_may_be_stable": true, "transition_levels": [{"charges": "+2/0", "above_valence_band_eV": 0.87, "below_conduction_band_eV": 0.7}]}, "ground_state": {"method": "r²SCAN+rVV10", "program": "our DFT code", "energy_above_hull_meV_per_atom": 5, "magnetic_order": "none"}, "notes_on_the_results": {"notes": ["Charges from +2 to 0 were calculated, in a supercell of 80 atoms whose images lie 8.6 Å apart. There, at one mean-value k-point, away from Γ, VASP relaxed nine defect structures with PBEsol, and then, with r²SCAN+rVV10, the best at each charge that the defect held. A relaxation stops, often at its first step in the second functional, once it is predicted to gain under 4 meV more in the first or 8 meV in the second, and that gain is counted. One that runs out of steps may have up to 50 meV left. The size correction (after Kumagai and Oba) uses a static permittivity taken as 9.3 to 9.8 by axis. In our DFT code's perturbation theory with r²SCAN a polar vibration is too near zero in frequency to fix the permittivity, and that vibration is taken as real and very soft. Of three sites it is on the one that is lowest at a charge of +2, by 0.02 and 0.14 eV in PBEsol. Its other charges were started only there, and on another site its levels may differ. Of the eight sites that Se has, only three were calculated.", "VASP then ran HSE06 on three of the defect's structures and on the perfect cell, with the atoms held. Those are the states that were stable in r²SCAN or might become so, and the hybrid hasn't tested any other charge. The valence-band top is the perfect cell's highest level, moved by HSE06's own step from its k-point to the true top, and the gap of 1.6 eV is HSE06's by our DFT code. The step from the perfect cell's highest filled level to the valence-band top is 0.25 eV, by two HSE06 runs in our DFT code on r²SCAN+rVV10's structures: the perfect supercell at its one k-point, and the crystal's own cell on a k-mesh. Having only one k-point shifts that level, usually downwards through the exact exchange, and counting the step from it cancels that error.", "As the Fermi level rises through the gap, the defect's charge goes from +2 to 0. (+2/0) lies 0.87 eV above the valence-band top and 0.70 eV below the conduction-band bottom. It takes more than one electron at once (negative U), and there the charge +1 lies 0.38 eV higher. No negative state was found to be stable in the gap.", "Counting from the valence-band top, the study from r²SCAN+rVV10's energies, in the same gap, has (+2/0) at 0.73 eV.", "At a charge of +2, one Cd atom nearby moves 1.2 Å away from the site, and then has 3 Se at 2.55 to 2.58 Å and 1 S at 3.01 Å. At a charge of 0, its 4 nearest Cd (at first 2.63 Å away) move by up to 0.8 Å outwards and 0.7 Å inwards.", "No run was made at a negative charge, since the search stops where PBEsol shows no level of the defect's own for more electrons, so such a state isn't ruled out. Not every starting structure settled in the search for a distortion that traps an electron at a charge of +2, so a lower state at a charge of +1 may have been missed.", "The remaining notes are on the crystal's structure and ground state.", "At its size, the gap in r²SCAN+rVV10 is typically 20 to 40% too narrow, by our tests, and can be under half the real one."]}, "run_times": {"this_property": ["Our DFT code, r²SCAN single point (20 atoms, 27 k-points): 28 s on 4 vCPUs (AMD EPYC).", "Our DFT code, r²SCAN single point (20 atoms, 144 k-points): 23 s on 16 vCPUs (AMD EPYC).", "Our DFT code, r²SCAN single point with band energies (20 atoms, 27 k-points, bands at 26 k-points): 19 s on 16 vCPUs (AMD EPYC).", "Our DFT code, r²SCAN single point with band energies (20 atoms, 27 k-points, bands at 6 k-points): 28 s on 4 vCPUs (AMD EPYC).", "Our DFT code, HSE06 single point (20 atoms, 49 k-points): 3.8 min on 16 vCPUs (AMD EPYC).", "Our DFT code, r²SCAN single point with band energies (20 atoms, 49 k-points, bands at 4 k-points): 1.7 min on 4 vCPUs (AMD EPYC 7R43).", "Our DFT code, r²SCAN DFPT Γ-point phonons, permittivity and Born charges with their ground state (20 atoms, 64 k-points, 200-point k-mesh for the density and further k-points of its own for the field's response): 6.2 min on 16 vCPUs (Intel Xeon 6975P-C).", "pydefect, finite-size charge corrections, 17 runs: 2 to 6 s each on 4 vCPUs, summing to 50 s.", "Our DFT code, HSE06 single point of the perfect supercell for the step to the valence-band top (80 atoms, 1 k-point): 70 s on 16 vCPUs (Intel Xeon).", "Our DFT code, HSE06 single point with band edges for the step to the valence-band top (20 atoms, 49 k-points): 65 s on 16 vCPUs (Intel Xeon).", "Its runs, timed or not, include those on the perfect crystal, and the semilocal search for the defect's structures."]}}